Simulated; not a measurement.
{"formula": "VS3O9", "space_group": "Cc", "property": "relaxed structure and formation energy", "method": {"name": "r²SCAN+U (U = 1 eV on V)", "program": "dft", "known_error": "On oxides and halides with a U in our tests, it missed measured formation enthalpies by 0.03 eV per atom and volumes by 1% on average. Its competing phases and elements may have used one too. Put on one zero, their energies agreed within 0.13 meV per atom in nine of ten, but about one magnetic run in fifty ended in another state."}, "notes": ["The hull is built from a list of measured and predicted phases of these elements, in the same method. Most of those were relaxed by a learned potential and then loosely by DFT, which in a few left the potential's cell as it was.", "The energies of the metals with a U, and of O₂, F₂ and Cl₂, each have a shift that is fitted to measured formation enthalpies.", "A label such as S1 counts that element's sites, in the structure's order.", "The formation energy is relative to V's fitted energy, orthorhombic S₈ and O₂'s fitted energy.", "Our list of phases has no other structure of this formula, so none was compared.", "Its gap is called direct or indirect in the zone of the magnetic cell, which is twice as large as the crystal's primitive cell and folds its bands.", "In our tests on oxides, the gap in r²SCAN with a U missed measured ones by 0.5 eV on average, and was about as often too wide as too narrow.", "r²SCAN+U can choose the wrong magnetic order, or give one to a crystal that really has none."], "structure": {"cell": {"a": 13.334, "b": 6.692, "c": 9.607, "beta": 123.07}, "sites": [["V", "4a", 0, 0.2041, 0], ["S", "4a", 0.0455, 0.3383, 0.69], ["S", "4a", 0.2701, 0.0141, 0.7723], ["S", "4a", 0.3598, 0.3688, 0.7019], ["O", "4a", 0.0391, 0.3175, 0.8369], ["O", "4a", 0.0508, 0.4529, 0.1471], ["O", "4a", 0.1562, 0.0227, 0.1167], ["O", "4a", 0.2646, 0.1447, 0.8861], ["O", "4a", 0.2402, 0.4299, 0.5831], ["O", "4a", 0.3333, 0.1731, 0.3425], ["O", "4a", 0.3556, 0.123, 0.7208], ["O", "4a", 0.4132, 0.4431, 0.8709], ["O", "4a", 0.4462, 0.388, 0.6548]], "relaxed_in": "r²SCAN+U (U = 1 eV on V)", "before_relaxation": {"source": "a calculated one from the Alexandria database", "space_group": "Cc", "cell": {"a": 13.72, "b": 6.705, "c": 10.039, "beta": 123.39}, "sites": [["V", "4a", 0, 0.2099, 0], ["S", "4a", 0.0467, 0.3253, 0.6969], ["S", "4a", 0.2667, 0.0218, 0.7638], ["S", "4a", 0.3648, 0.3737, 0.7015], ["O", "4a", 0.0384, 0.3274, 0.8362], ["O", "4a", 0.0563, 0.4766, 0.1439], ["O", "4a", 0.1597, 0.034, 0.113], ["O", "4a", 0.2503, 0.167, 0.8572], ["O", "4a", 0.2507, 0.4474, 0.5849], ["O", "4a", 0.3344, 0.1532, 0.3532], ["O", "4a", 0.3518, 0.1251, 0.7144], ["O", "4a", 0.4178, 0.444, 0.8659], ["O", "4a", 0.4516, 0.3783, 0.6594]]}}, "values": {"formation_energy_eV_per_atom": -1.521, "energy_above_hull_meV_per_atom": 89, "band_gap_eV": 1.07, "gap_is_direct": false, "least_direct_gap_eV": 1.09, "density_g_per_cm3": 2.69, "volume_Å3_per_atom": 13.81, "magnetic_order": "antiferromagnetic", "kind_of_order_is_decided_in_this_method": true, "net_moment_μB_per_formula_unit": 0.0, "dimensions_of_bonding": 3, "is_polar": true, "nearest_neighbours_Å": {"S–O": 1.42, "V–O": 2.05}, "neighbours": {"V": "6 O at 2.05 to 2.13 Å [VO₆ octahedron, angles 82 to 104°]", "S1": "2 O at 1.47 Å (113° apart)", "S2 and S3": "4 O (3 at 1.42 to 1.46 and 1 at 1.64 to 1.66 Å)", "O1, O2, O3, O6, O8 and O9": "1 S at 1.45 to 1.47 Å and 1 V at 2.05 to 2.13 Å (S–O–V 136 to 161°)", "O4 and O5": "1 S at 1.42 to 1.43 Å", "O7": "2 S at 1.64 and 1.66 Å (123° apart)"}, "lowest_mixture_of_other_formulas": [{"formula": "V2(SO4)3", "space_group": "P2_1/c", "share_of_atoms": 0.654, "formation_energy_eV_per_atom": -1.86, "structure_is_from": "the Materials Project"}, {"formula": "SO2", "space_group": "Aea2", "share_of_atoms": 0.346, "formation_energy_eV_per_atom": -1.137, "structure_is_from": "the Materials Project"}], "energy_above_that_mixture_meV_per_atom": 89}, "notes_on_the_results": {"notes": ["DFT reaches this structure both by itself and after a learned potential has taken the relaxation's first steps. No distortion of lower symmetry was looked for, except any that an order of spins or orbitals brings, so the crystal may be unstable against one.", "Through its 6 O, V shares corners with 6 S. Through its 2 O, S1 shares corners with 2 V. Through their 4 O, S2 and S3 each share corners with 2 V and 1 S (S–O–S 123°).", "Occupations of the d shells' natural orbitals, out of 1 for each spin, with U = 1 eV on V: V, majority 0.99, 0.87, 0.81, 0.15, 0.14 and minority 0.13 × 2, 0.04 × 3."]}, "run_times": {"relaxation_and_ground_state": ["The learned potential PET-OMat, first guess at the structure, which DFT may not use (26 atoms): 17 s on 4 vCPUs (AMD EPYC).", "r²SCAN+U single point, 21 runs: from 13 s (26 atoms, 60 k-points, light settings) to 74 s (52 atoms, 60 k-points, spin-polarised) on 16 vCPUs (AMD EPYC), summing to 9.9 min.", "r²SCAN+U relaxation, 6 runs: from 21 s (26 atoms, 60 k-points, spin-polarised, 2 steps) to 83 s (52 atoms, 18 k-points, spin-polarised, 11 steps) on 16 vCPUs (AMD EPYC), summing to 4.5 min.", "r²SCAN+U single point with band energies, 2 runs (52 atoms, 60 k-points, spin-polarised): 2.7 min (bands at 53 k-points) and 3.4 min (bands at 95 k-points) on 16 vCPUs (AMD EPYC).", "Together these used 5.5 vCPU-hours."]}}